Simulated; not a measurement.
{"formula": "ScTi2ZnC", "space_group": "P4/mmm", "property": "optical response and colour of a metal", "method": {"name": "r²SCAN", "program": "dft", "known_error": "In our tests on 21 metals, its reflectance near 633 nm missed the measured one by 4 percentage points in the median, but by 19 to 28 in copper, TiN and AuAl₂, and in an earlier test by 38 in VN."}, "notes": ["The spectrum is that of independent particles, without local fields or spin–orbit coupling. The free electrons' damping isn't calculated, but taken as 0.1 eV. The transitions between bands are smeared by 0.1 eV, and their lifetimes, which would smooth peaks and dips, are left out.", "A reflectance is a flat surface's at normal incidence, and the colour is that of its mirror reflection in daylight. They and ε are means over polarisations. The film is free-standing and has that mean ε, and the sunlight is AM1.5G. The sphere is far smaller than the wavelength, and a value for a range is a mean over photon energy. The dip is the lowest clear local minimum from 390 to 750 nm, and its place is only rough.", "The lowest plasmon is taken as the first energy at which ε₁ rises through zero with an ε₂ under 2, or under 5 if that zero is sharp. The strongest peak of energy loss can lie far higher. Over 8 eV ε₁ often grazes zero, so the plasmon can be many eV wide, and another zero could have counted. Its energy hasn't been tested against measurement."], "values": {"unscreened_plasma_energy_of_free_electrons_eV": 2.91, "least_unscreened_plasma_energy_over_polarisations_eV": 2.61, "polarisation_of_plasmon_and_onset": "across c", "lowest_plasmon_eV": 15.27, "interband_onset_eV": null, "reflectance_percent": {"450 nm": 51, "550 nm": 50, "633 nm": 48, "650 nm": 48}, "permittivity_at_633_nm": {"ε1": 7.2, "ε2": 17}, "dip_in_reflectance": {"wavelength_nm": 670, "reflectance_percent": 48}, "interband_ε2": {"0.5 eV": 3.4, "0.75 eV": 15, "1 eV": 20, "1.25 eV": 21, "1.5 eV": 26, "2 eV": 17, "3 eV": 12, "5 eV": 9.6}, "colour_CIELAB": {"L*": 76, "a*": 0, "b*": -1, "C*": 1}, "sunlight_absorbed_by_an_opaque_piece_percent": 51, "daylight_through_a_10_nm_film_percent": 23, "width_of_hyperbolic_range_eV": 0.0, "absorption_of_a_small_sphere_in_water_um2_per_um3": {"400 to 700 nm": 14, "700 to 1350 nm": 4.4}, "mean_interband_ε2_from_800_to_2500_nm": 18}, "structure": {"cell": {"a": 4.185, "c": 4.404}, "sites": [["Sc", "1a", 0, 0, 0], ["Ti", "2e", 0, 0.5, 0.5], ["Zn", "1c", 0.5, 0.5, 0], ["C", "1b", 0, 0, 0.5]], "relaxed_in": "r²SCAN", "starting_structure": "a calculated one from the Alexandria database"}, "ground_state": {"method": "r²SCAN", "program": "dft", "energy_above_hull_meV_per_atom": 88, "magnetic_order": "none"}, "notes_on_the_results": {"notes": ["The free electrons' plasma energy is 2.91 eV (3.0 across c and 2.6 along c). The plasmon is given for light polarised across c, where the crystal conducts best. That polarisation's ε₁ first rises through zero at 0.53 eV, but with an ε₂ of 11 that is too damped to count as a plasmon. The lowest zero that is sharp, or has little loss, is the plasmon at 15.27 eV.", "Up to 8 eV, the mean ε₂ of the transitions between bands has local peaks of 27 at 1.4 eV and 10 at 5.6 eV. For light polarised across c, the ε₂ of the transitions between bands is already over 1 at 0.3 eV, the lowest energy that is looked at, so no onset is given. A clear window, in which it stays under 1 just above the plasmon, is looked for only where the plasmon lies under 5 eV.", "At 633 nm, by axis, ε is 12 + 14i across c and −3.3 + 22i along c. Depending on the polarisation, it reflects 43% across c and 58% along c, a contrast of 15 points.", "The absorption of a small sphere of it in water has no strong, clear peak between 0.5 and 5 eV, but rises to 42 μm² per μm³ by 5 eV. The sphere's plasmon needs ε₁ near −3.5 and a small ε₂.", "From 3.75 eV to 4.53 eV, ε₁ is negative for one polarisation and positive for another, and that is the widest of several such stretches. But to count as hyperbolic it has to be larger in size than ε₂ in both, and no such range is 0.05 eV wide. Within that stretch it comes nearest at 4.28 eV, where ε is 3.8 + 8.8i across c and −2.3 + 6.2i along c."]}, "run_times": {"this_property": ["r²SCAN single point with independent-particle optics (5 atoms, 768 k-points, 384-point k-mesh for the optics, 66 bands, k·p interpolation between the k-points): 50 s on 4 vCPUs (Intel Xeon)."]}}